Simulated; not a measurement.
{"formula": "Fr2Sr2BiSb", "space_group": "P4mm", "property": "orbital make-up of the electronic states", "method": {"name": "r²SCAN+rVV10, with Löwdin's projections of the states", "program": "our DFT code", "known_error": "In our tests on 61 crystals, our DFT code and VASP agreed within 0.05 eV on a centre and 1 point on a share nine times in ten, but another choice of orbitals often changes a share by 10 to 60% of itself, and typically moves a centre by 0.1 eV, or by 0.3 for an early metal's d and 0.7 for a metal's p."}, "notes": ["Our DFT code projects the states on free atoms' orbitals, made orthogonal by Löwdin's method, and our own script averages over energy, so counts and shares are approximate.", "A shell's centre is the mean energy of the middle 80% of its filled states, over all its element's atoms, and its marks are the means around their 10% and 90% points. Its count includes its share of the bonds, so a formally empty shell has one too.", "Energies are from the valence-band top, and states are counted down to −17 eV. A shell may have gaps between its marks, so its centre is a mean and needn't be a level. Weight in a distant band can pull a mark far out, and the centre too.", "The shares of the highest filled and the lowest empty state are means over any states that are degenerate with them. Those within 0.3 eV can differ, since a flatter band nearby can outweigh that state.", "The empty d shell of Sr is projected on for the shares, and not for the counts.", "The d shell of Sr is wide enough to take in part of the neighbours' states, so its weight in the filled states can be too high.", "These states are calculated without spin–orbit coupling, which would split Bi 6p and Sb 5p.", "The remaining notes are on the crystal's structure and ground state.", "Nearly all the compounds of Fr from which the hull is built are copies of like elements' compounds, so a missing competing phase is likelier than usual.", "Without spin–orbit coupling, the gap in r²SCAN+rVV10 of a compound of Pb, Bi or Po can be far wider than the real one, as it is in PbTe and Bi₂Te₃.", "With spin–orbit coupling a gap in r²SCAN+rVV10 is usually too narrow, so it needn't be nearer the real one than the gap without."], "caution": "Some of these results are doubtful; see the notes after them.", "structure": {"cell": {"a": 5.721, "c": 8.979}, "sites": [["Fr", "1a", 0, 0, 0], ["Fr", "1b", 0.5, 0.5, 0.26], ["Sr", "2c", 0.5, 0, 0.6347], ["Bi", "1a", 0, 0, 0.4354], ["Sb", "1b", 0.5, 0.5, 0.8233]], "relaxed_in": "r²SCAN+rVV10", "starting_structure": "a guess, made by putting other elements into another crystal's structure, with its cell estimated from like compounds, by learned potentials and a fit to DFT's volumes"}, "values": {"filled_shells": {"Bi 6s": {"electrons_per_atom": 1.8, "centre_eV": -9.19, "lower_mark_eV": -9.3, "upper_mark_eV": -8.3}, "Bi 6p": {"electrons_per_atom": 4.8, "centre_eV": -0.47, "lower_mark_eV": -1.3, "upper_mark_eV": -0.2}, "Sb 5s": {"electrons_per_atom": 1.8, "centre_eV": -7.41, "lower_mark_eV": -8.1, "upper_mark_eV": -7.3}, "Sb 5p": {"electrons_per_atom": 4.9, "centre_eV": -0.58, "lower_mark_eV": -1.3, "upper_mark_eV": -0.2}}, "shares_within_0.3_eV_of_the_valence_band_top_percent": {"Bi 6p": 51, "Sb 5p": 29, "Sr 4d": 15, "the rest": 5}, "shares_within_0.3_eV_of_the_conduction_band_bottom_percent": {"Sb 5s": 11, "Bi 6s": 11, "Sr 4d": 3, "Bi 6p": 2, "Sb 5p": 2, "the rest": 70}, "shares_of_the_highest_filled_state_percent": {"Bi 6p": 93, "the rest": 6}, "shares_of_the_lowest_empty_state_percent": {"Sb 5s": 13, "Bi 6s": 12, "the rest": 75}}, "ground_state": {"method": "r²SCAN+rVV10", "program": "our DFT code", "energy_above_hull_meV_per_atom": 1, "magnetic_order": "none"}, "notes_on_the_results": {"notes": ["The rest of the states lies in shells that aren't named, such as most elements' outer s, or in no orbital, as between the atoms. At the conduction-band bottom it is so large that the named shells are a poor description. Most metals' empty p shells aren't projected on, so their neighbours' counts and shares take in part of that weight."]}, "run_times": {"this_property": ["Our DFT code, r²SCAN+rVV10 single point with density of states, 2 runs (6 atoms, 75 k-points, 700-point k-mesh for the density of states): 17 to 65 s each on 16 vCPUs.", "Of these, the runs added for the analysis of the shells (methods run: r²SCAN+rVV10) used 4.5 vCPU-minutes.", "Of these, the runs added for the analysis of the band edges (methods run: r²SCAN+rVV10) used 17 vCPU-minutes.", "A calculation may also rest on runs that weren't added for it."]}}